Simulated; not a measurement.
{"formula": "Li4Pa3HfSe8", "space_group": "R-3m", "property": "electric field gradients and quadrupole couplings", "method": {"name": "r²SCAN", "program": "dft", "known_error": "In our tests on 74 crystals, none a known magnet or with a U, 83 quadrupole couplings lay typically 10% from the measured ones, but small ones can be far off, and in four salts with nearly degenerate d orbitals Fe's Mössbauer splittings were mostly 1.6 to 3 times too large."}, "notes": ["The gradients are for atoms at rest. Vzz is the tensor's principal value of largest size. A coupling is the size of eQVzz/h, for the isotope's tabulated quadrupole moment Q (Stone, IAEA, INDC(NDS)-0833, 2021). A site's number counts its element's sites in the structure's order.", "Spin–orbit coupling is left out, which can move the gradients at and beside Pa and Hf. In our tests it moved some heavy elements' by next to nothing, and Bi's in Bi₂Se₃ by over half.", "The gradients are those of the magnetic state, whose order, uneven filling of the orbitals or slight distortion can give a site a gradient or an asymmetry that the structure's symmetry forbids. Where it makes a site's atoms differ, the largest is given. An NQR line leaves out the hyperfine field of that order, which would split it.", "The remaining notes are on the crystal's structure and ground state.", "Few compounds of Pa have been made, so a missing competing phase is likelier than usual.", "A partly filled 5f shell has several states in r²SCAN, and a calculation can end in one that is up to 0.1 eV per atom above the lowest, with another gap and another ranking of the magnetic orders. In our tests, r²SCAN's volumes for metals with moments on uranium, plutonium or americium ran from 6% too small to 15% too large.", "The ground state's moments on protactinium are the spins alone, without the orbital moments that spin–orbit coupling brings. The real moments on protactinium, and their order, may be quite different, and in many such metals they vanish.", "DFT can miss strong correlation in the 5f bands of protactinium, so the real states at the Fermi level may be quite different.", "r²SCAN can give a metal moments that are too large, or that the real one lacks, and can choose the wrong order."], "caution": "Some of these results are doubtful; see the notes after them.", "structure": {"cell": {"a": 7.887, "c": 20.127}, "sites": [["Li", "3a", 0, 0, 0], ["Li", "9e", 0.5, 0, 0], ["Pa", "9d", 0.5, 0, 0.5], ["Hf", "3b", 0, 0, 0.5], ["Se", "6c", 0, 0, 0.257], ["Se", "18h", 0.1577, 0.8423, 0.5849]], "relaxed_in": "r²SCAN", "starting_structure": "a calculated one from the Alexandria database"}, "values": {"sites": {"Li1": {"Vzz_1e21_V_per_m2": -0.01}, "Li2": {"Vzz_1e21_V_per_m2": -0.03}, "Pa": {"Vzz_1e21_V_per_m2": null}, "Hf": {"Vzz_1e21_V_per_m2": -2.89, "asymmetry": 0.0, "isotope": "177Hf", "quadrupole_coupling_size_MHz": 235, "highest_NQR_line_MHz": 50.4}, "Se1": {"Vzz_1e21_V_per_m2": -1.05, "asymmetry": 0.0}, "Se2": {"Vzz_1e21_V_per_m2": 8.23, "asymmetry": 0.05}}}, "ground_state": {"method": "r²SCAN", "program": "dft", "energy_above_hull_meV_per_atom": 44, "magnetic_order": "antiferromagnetic"}, "notes_on_the_results": {"notes": ["In 10²¹ V/m², Vzz comes out as −12.4 (asymmetry 0.04) at Pa. That isn't given as a value, since the f shell may be partly filled, and this calculation can't be relied on for which of its orbitals are filled.", "At Hf, Se1 and Se2, a coarser mesh of k-points may change the gradient by up to a quarter, or by 0.04 × 10²¹ V/m² where it is small.", "At Li1 the asymmetry comes out as 0.00, with Vzz along c, and 7Li's coupling and highest NQR line as 0.0066 and 0.0033 MHz. Only Vzz is given as a value, and it shows only that the gradient is near zero, since in a metal so small a one may be mostly the k-mesh's noise.", "At Li2 the asymmetry comes out as 0.24, with Vzz at 12° to its shortest bond (to Se), and 7Li's coupling and highest NQR line as 0.024 and 0.012 MHz. Only Vzz is given as a value, and it shows only that the gradient is near zero, since in a metal so small a one may be mostly the k-mesh's noise."]}, "run_times": {"this_property": ["r²SCAN single point with electric field gradients, 2 runs (32 atoms, spin-polarised): 40 s (81 k-points) and 4.2 min (196 k-points) on 16 vCPUs."]}}